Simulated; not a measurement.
{"property": "capture of carriers at a defect's level", "host": "α-Al₂O₃", "formula": "Al2O3", "space_group": "R-3c", "defect": "C on a site of Al", "symbol": "C_Al", "level": "(-1/-2)", "method": "Every value is calculated by DFT, and not measured, in our plane-wave PAW DFT code. Each is under its method's name: the screened hybrid HSE06; DD-r²SCAN, which is r²SCAN with a share of 1/ε∞ = 0.322 of unscreened exact exchange; the middle-range hybrid HISS; or plain r²SCAN, whose gap is too narrow. The cell has 190 sites, on r²SCAN's lattice, with one mean-value k-point and smooth cutoffs centred on 510 eV (HSE06 and HISS) and 540 eV (DD-r²SCAN and r²SCAN). Each charge's start came from a search of many sites, shapes and spins in r²SCAN and HSE06, on an earlier build. HSE06 relaxed those starts. To find two states that a downhill path joins, one charge's structure is then given the other charge and relaxed. Each method relaxed both states at those spins, and followed each along the line through the minima, with closed shells kept unpolarised. Lower electronic states were searched for at both minima's structures, and not at the other points. The points take a looser SCF tolerance than the default, which moved a test's energy by under 0.2 meV. Where the carrier leaves its orbital on the defect, the difference of the two curves is extended as a straight line. Levels have Kumagai and Oba's correction (Phys. Rev. B 89, 195205), and count from that method's own band edges. The ions beyond the cell are added, as a second vibration that a point charge displaces, to the relaxation energies, Huang–Rhys factors, light, barriers and cross-sections. Cross-sections follow Alkauskas, Yan and Van de Walle (Phys. Rev. B 90, 075202), on each method's anharmonic curves. All take HSE06's electron–phonon coupling with the bands within 26 meV of the edge, uncorrected for the cell's charge, and a point charge's Sommerfeld factor at HSE06's harmonic mean mass. That analysis is by our own code. There is no spin–orbit coupling, dispersion term, vibrational entropy or narrowing of the gap by vibrations.", "lab_check": {"result": "This kind missed most of the marks that were set before it was compared with measurements. Only its levels passed. The figures are HSE06's, mostly for Si, Ge and GaN, and no gate oxide or silicon nitride was checked.", "levels": "Passed in HSE06 and DD-r²SCAN, and missed in the other two. 55 of 57 were found, and missed by 0.13 eV on average (10% of the gap), and by up to 0.67. DD-r²SCAN's missed by 0.13, HISS's by 0.18 and r²SCAN's by 0.28. Differences within a host missed by 0.14 eV, which is 90% of their mean size, though those over 0.2 eV had the right sign in 93% of pairs. The only three in oxides (Ga₂O₃ and ZnO) were all about 0.4 eV too shallow (34 to 71% of their depth). HSE06's gaps of GaN and AlN are 8% too narrow, and the other hybrids' 5 to 16% too wide. Oxides' gaps may be further off.", "relaxation_energies": "Missed. 20 were too large by 0.17 eV on average (53% of the measured mean), as an offset and not a factor, and the other hybrids' were larger still. In GaN about 0.07 eV of that comes from how the measured ones are defined. Changes within a host were good to 28%, and those over 0.1 eV had the right sign in 96% of pairs. Ten phonon energies were 37% too low, largely as they leave out the ions beyond the cell.", "light": "Missed. All 16 energies were too low, by 0.45 eV on average (17%; DD-r²SCAN's missed by 12% and HISS's by 11%) and by up to 1.3 in ZnO, though changes over 0.2 eV within a host all had the right sign. Ten widths in GaN were within 11% on average, but their order was unreliable.", "cross_sections": "Missed badly. 30 of 44 got a value. The 16 that release under three times their relaxation energy were off by a median factor of 10, and by up to 10⁵. The other 14 were off by a median factor of about 6,000, and by up to 10¹⁰ or more, nearly all too low, as were all 7 at attractive centres.", "barriers": "Missed. The cross-sections' own had a value for only 11, which missed by 0.02 eV on average, or as much as their size. Of the 16 classical barriers on the curves, 8 were under 0.1 eV, and the rest were 0.12 to 2.3 eV. So a high barrier or a small cross-section here doesn't show that the real capture is slow."}, "known_error": "A random sample, of 69 levels of 25 defects, was repeated in HSE06 in a cell about twice as large, at one k-point. In gaps over 2 eV the levels moved by 0.3% of the gap on average, the relaxation energies by 1.5% of their mean and the barriers by 5% of theirs. In narrower gaps those were 1.3%, 7% and 27%, the last mostly in a few cases. Cross-sections typically moved under twofold, but at worst by over 10⁵ (in Ge). By the later, fuller set of those repeats, about one in nine distances between the minima, and one in seven Huang–Rhys factors, moved by 10% or more. Searching 26 crossings in all coordinates changed their barriers by about 20% of their mean, and lowered 5 by over 0.1 eV. In a small cell, VASP's HSE06 repeated 172 sums of the two relaxation energies to 0.3% of their mean in the wider gaps, and to 0.5% in the narrower. In one more it ended in another electronic state, and was 55% higher. A barrier that rests on an extended curve is rough. Searching 61 defects again, with three times the random moves, found a lower state at 7 of their 183 stable charges (4%).", "definitions": "Q is the mass-weighted distance along the straight line from the higher charge's minimum (x = 0) to the lower's (x = 1). A charge's relaxation energy is its energy at the other's structure above its own minimum. Its phonon energy is from the cell's curvature along Q about that minimum, and its Huang–Rhys factor counts the phonons in its relaxation. A barrier on the curves is the least classical energy at which the two states meet, with the carrier at its band's edge. Tunnelling or a crossing off the line can make a real activation energy far lower, and a repulsive centre's field adds to it. Marcus's is (released − λ)²/4λ, for the mean relaxation energy λ, where the two are within twofold. A capture is inverted if it releases more than the final charge's relaxation energy. Light's energies are vertical ones, between the level and that band's edge. They're given where they lie in the gap and both charges keep the carrier on the defect, and don't show that it glows. A width is at half height, for a Gaussian. It takes one vibration along the line for all those in the cell, and so is narrower than they would give wherever soft and stiff ones both take part. A cross-section is for direct capture by many phonons alone, into one final structure, and is the coefficient over √(3kT/m), with the density-of-states mass. It leaves out capture through excited or hydrogen-like states, other vibrations, Auger capture and light, so a real one can be far larger. The carrier is taken to be in its band, though many oxides trap holes by themselves. A host's atom between the sites, with an empty site beside it, has sometimes just swung aside by about 1 Å, with its bonds whole. A small v is a vacancy.", "notes_with_values_in_HSE06_unless_they_name_another_method": ["Some of these results are doubtful; see the notes after them."], "band_gap_eV": {"HSE06": 8.11, "DD-r²SCAN": 10.15, "HISS": 9.45, "r²SCAN": 7.15}, "level_above_valence_band_eV": {"HSE06": 5.64, "DD-r²SCAN": 6.69, "HISS": 6.4, "r²SCAN": 4.61}, "distance_between_the_minima_u½Å": {"HSE06": 6.18, "DD-r²SCAN": 6.32, "HISS": 6.3, "r²SCAN": 6.12}, "longest_move_of_an_atom_Å": {"HSE06": 0.95, "DD-r²SCAN": 0.98, "HISS": 0.97, "r²SCAN": 0.95}, "part_of_each_relaxation_energy_from_ions_beyond_the_cell_eV": 0.39, "states": [{"charge": -1, "net_spin_μB": 0, "structure_in_HSE06": "One C lies between the sites, with 2 O at 1.25 to 1.34 Å and 1 Al at 1.92 Å. A 6-fold site of Al is empty, 1.44 Å from the C. Of the host's other atoms, these have drawn apart: Al–O from 1.97 to 2.67 Å.", "relaxation_energy_eV": {"HSE06": 2.67, "DD-r²SCAN": 2.94, "HISS": 3.06, "r²SCAN": 2.18}, "phonon_energy_meV": {"HSE06": 86, "DD-r²SCAN": 89, "HISS": 90, "r²SCAN": 82}, "Huang_Rhys_factor": {"HSE06": 30.0, "DD-r²SCAN": 32.0, "HISS": 33.0, "r²SCAN": 25.0}}, {"charge": -2, "net_spin_μB": 1, "structure_in_HSE06": "One O lies between the sites, with 1 C at 1.17 Å, 6 O at 2.27 to 2.87 Å and 5 Al at 2.59 to 2.80 Å. One C lies 0.31 Å from a 4-fold site of O, with 1 O at 1.17 Å and 2 Al at 2.01 to 2.06 Å. A 6-fold site of Al is empty, 1.20 Å from the O and 1.73 Å from the C. Those two atoms are 1.17 Å apart. Only an atom's twelve nearest neighbours are counted, and others may be as near as the last.", "relaxation_energy_eV": {"HSE06": 2.17, "DD-r²SCAN": 2.18, "HISS": 2.1, "r²SCAN": 2.27}, "phonon_energy_meV": {"HSE06": 84, "DD-r²SCAN": 87, "HISS": 87, "r²SCAN": 82}, "Huang_Rhys_factor": {"HSE06": 25.0, "DD-r²SCAN": 24.0, "HISS": 23.0, "r²SCAN": 27.0}}], "electron_capture": {"reaction": "C_Al(-1) + e⁻ → C_Al(-2)", "centre": "repulsive", "energy_released_eV": {"HSE06": 2.47, "DD-r²SCAN": 3.46, "HISS": 3.04, "r²SCAN": 2.54}, "barrier_on_the_curves_eV": {"HSE06": 0.06, "DD-r²SCAN": "not found, as the level stops moving", "HISS": "not found, as the level stops moving", "r²SCAN": 0.04}, "Marcus's_barrier_eV": {"HSE06": 0.0, "DD-r²SCAN": 0.08, "HISS": 0.02, "r²SCAN": 0.01}, "emitted_light_eV": {"HSE06": 0.3, "DD-r²SCAN": 1.28, "HISS": 0.94, "r²SCAN": 0.26}, "absorbed_light_that_frees_the_carrier_eV": {"HSE06": 5.14, "DD-r²SCAN": 6.4, "HISS": 6.11, "r²SCAN": 4.71}, "direct_multiphonon_cross_section_at_300_K_cm²": {"HSE06": 5.9e-18, "r²SCAN": 1.1e-17}, "in_HSE06": {"coupling_eV_per_u½Å": 0.0053, "coupling_taken_at": "C_Al(-2)", "Sommerfeld_factor_at_300_K": 0.011, "coefficient_at_300_K_cm³_per_s": 1.1e-10, "cross_section_cm²": {"150 K": 1.6e-18, "450 K": 1.1e-17}, "its_activation_energy_near_300_K_eV": 0.04}}, "hole_capture": {"reaction": "C_Al(-2) + h⁺ → C_Al(-1)", "centre": "attractive", "energy_released_eV": {"HSE06": 5.64, "DD-r²SCAN": 6.69, "HISS": 6.4, "r²SCAN": 4.61}, "barrier_on_the_curves_eV": {"HSE06": "over 2.5", "DD-r²SCAN": "over 2.5", "HISS": "over 2.5", "r²SCAN": "over 2.5"}, "Marcus's_barrier_eV": {"HSE06": 1.07, "DD-r²SCAN": 1.66, "HISS": 1.41, "r²SCAN": 0.64}, "emitted_light_eV": {"HSE06": 2.98, "DD-r²SCAN": 3.75, "HISS": 3.34, "r²SCAN": 2.44}, "its_width_at_0_K_eV": {"HSE06": 0.59, "DD-r²SCAN": 0.62, "HISS": 0.62, "r²SCAN": 0.56}, "absorbed_light_that_frees_the_carrier_eV": {"HSE06": 7.82, "DD-r²SCAN": 8.87, "HISS": 8.5, "r²SCAN": 6.89}, "doubts_on_the_cross_section": "An attractive centre often captures much faster through its hydrogen-like states.", "direct_multiphonon_cross_section_at_300_K_cm²": {"HSE06": "under 1e-24", "DD-r²SCAN": "under 1e-24", "HISS": "under 1e-24", "r²SCAN": 5.1e-23}, "in_HSE06": {"coupling_eV_per_u½Å": 0.064, "coupling_taken_at": "C_Al(-1)", "Sommerfeld_factor_at_300_K": 31.0}}, "agreement_between_methods": {"the_level_lies": {"in the gap's upper half": "HSE06, DD-r²SCAN, HISS and r²SCAN"}, "the_lower_barrier_on_the_curves_is": {"the electron's": "HSE06 and r²SCAN"}, "the_electron's_capture_is": {"inverted": "HSE06, DD-r²SCAN, HISS and r²SCAN"}, "the_hole's_capture_is": {"inverted": "HSE06, DD-r²SCAN, HISS and r²SCAN"}, "range_of_λ_among_the_hybrids_as_percent_of_its_mean": 6}, "atoms_in_HSE06": {"orbital_that_takes_the_carrier": "By Löwdin's projections at x = 0.5 and one k-point, which can make like atoms differ, it has 45% on C1 (mostly p), 27% on O1 (mostly p) and 8% on Al2 (mostly p), and 1% on the half of the atoms that is furthest from the defect.", "bonds_and_near_distances_that_change_most_Å_from_-1_to_-2": ["O2–C1 1.345 → 2.520", "Al2–O1 1.800 → 2.586", "Al2–C1 2.645 → 2.013", "O2–Al3 2.405 → 1.865", "Al5–O1 2.157 → 2.619", "Al4–O2 2.007 → 1.785"], "columns": "atom | place at x = 0, in Å from the defect's middle | move to x = 1, in Å | moments at x = 0 and 1, in μB | Bader charges likewise", "nearest_atoms": ["C1 | 0.71 -0.08 0.07 | 0.20 0.06 -0.75 | 0.00 0.31 | 1.12 0.16", "O1 | 0.72 -0.20 -1.18 | -0.88 0.35 0.05 | 0.00 0.37 | -1.45 -1.07", "O2 | 0.30 -1.06 0.88 | -0.20 -0.19 0.47 | 0.00 0.00 | -1.46 -1.69", "Al1 | 1.56 1.54 0.68 | 0.06 -0.06 -0.13 | 0.00 0.08 | 2.56 2.56", "O3 | -1.71 1.55 -0.94 | -0.10 0.15 0.01 | 0.00 0.02 | -1.70 -1.69", "O4 | -2.18 0.07 1.40 | -0.06 -0.01 -0.02 | 0.00 0.00 | -1.71 -1.71", "O5 | -1.47 -1.61 -1.02 | -0.07 -0.06 0.09 | 0.00 0.01 | -1.70 -1.68", "O6 | 0.02 1.54 1.58 | 0.06 -0.10 -0.16 | 0.00 0.01 | -1.69 -1.70", "O7 | 2.69 0.11 1.36 | -0.05 -0.03 -0.07 | 0.00 0.01 | -1.71 -1.73", "Al2 | 1.70 -1.51 -1.92 | 0.04 0.05 0.11 | 0.00 0.09 | 2.59 2.55", "Al3 | -0.79 0.25 2.58 | 0.09 -0.17 -0.19 | 0.00 0.00 | 2.58 2.59", "Al4 | -0.74 -2.66 0.24 | 0.04 0.11 0.17 | 0.00 0.00 | 2.59 2.59", "Al5 | 1.68 1.43 -2.22 | 0.04 0.12 -0.07 | 0.00 0.01 | 2.58 2.58"]}, "curves_in_HSE06": {"columns": "x | Q in u½Å | the cell's energy in eV above its own minimum, of C_Al(-1) | of C_Al(-2). Brackets mark a point that the curve leaves out, as one charge's electrons are changing their state there or before it, and a dash one that wasn't obtained.", "points": ["-0.25 | -1.52 | 2.619 | 4.858", "-0.19 | -1.15 | 1.416 | 3.476", "-0.13 | -0.78 | 0.616 | 2.537", "-0.07 | -0.44 | 0.189 | 2.024", "0.00 | 0.00 | 0.000 | 1.779", "0.12 | 0.77 | 0.471 | 2.266", "0.25 | 1.55 | 1.559 | 3.383", "0.38 | 2.32 | 2.726 | 4.356", "0.50 | 3.09 | 3.415 | 4.479", "0.62 | 3.86 | 3.284 | 3.550", "0.75 | 4.64 | 2.590 | 1.967", "0.88 | 5.41 | 2.051 | 0.550", "1.00 | 6.18 | 2.271 | 0.000", "1.06 | 6.58 | 2.744 | 0.147", "1.13 | 6.98 | 3.462 | 0.589", "1.20 | 7.43 | 4.483 | 1.375", "1.29 | 7.95 | 5.852 | 2.557"]}, "host_crystal": {"primitive_cell_Å": ["-4.7596 0.0000 0.0000", "2.3798 -4.1219 0.0000", "-2.3798 1.3740 4.3321"], "supercell_matrix": [[-2, -3, -1], [0, 2, -1], [3, 0, -1]], "nearest_image_Å": 12.7, "means_over_directions_in_r²SCAN": {"optical_permittivity": 3.1, "static_permittivity": 10.1, "mean_longitudinal_optical_phonon_meV": 108}, "masses_of_one_band_and_valley_in_HSE06": {"electron": {"density_of_states": 0.38, "harmonic_mean": 0.38}, "hole": {"density_of_states": 2.1, "harmonic_mean": 0.9}}}, "notes_on_the_results": {"notes_with_values_in_HSE06_unless_they_name_another_method": ["This C_Al(-1) lies 0.57 eV above the lowest that was found at that charge, and so is metastable. The level between the two charges' lowest states is at 6.22 eV from the valence band's edge.", "In C_Al(-1), C has left its site.", "C_Al(-2) is never the lowest charge (a negative U), by at least 0.14 eV: -1 and -3 are equal at 6.08 eV from the valence band's edge.", "In HSE06 and r²SCAN the bound on the hole's barrier holds only on this straight line. Two parabolas with the mean relaxation energy would cross at under half that height, so a bent path may be far lower.", "In HSE06, DD-r²SCAN, HISS and r²SCAN a curve has a hump between the minima, so the straight line is a poor path, and its barriers, phonon energies and cross-sections may be far off.", "In DD-r²SCAN and HISS the level stops moving along the line before it reaches the conduction band. An excited state, which an extended curve may follow, or other motions could still take it there, so this doesn't show that electrons are captured slowly."]}, "run_times": ["HSE06 relaxation and search for lower electronic states in our DFT code, 4 runs (190 atoms): 18 to 24 s each on one H100.", "HSE06 in our DFT code: both charges' relaxations, the points of both curves, and the searches for lower electronic states (190 atoms): 177 s on one H100.", "HSE06 relaxation of the perfect supercell, and band edges in the primitive cell, in our DFT code (190 atoms): 22 s on one H200.", "HSE06 electron–phonon couplings with the band edges in our DFT code (190 atoms): 107 s on one H100.", "DD-r²SCAN in our DFT code: both charges' relaxations, the points of both curves, and the searches for lower electronic states (190 atoms): 238 s on one H100.", "DD-r²SCAN relaxation of the perfect supercell, and band edges in the primitive cell, in our DFT code (190 atoms): 14 s on one H200.", "HISS in our DFT code: both charges' relaxations, the points of both curves, and the searches for lower electronic states (190 atoms): 306 s on one H100.", "HISS relaxation of the perfect supercell, and band edges in the primitive cell, in our DFT code (190 atoms): 28 s on one H200.", "r²SCAN in our DFT code: both charges' relaxations, the points of both curves, and the searches for lower electronic states (190 atoms): 828 s on 32 vCPUs (AMD EPYC 9755).", "r²SCAN relaxation of the perfect supercell, and band edges in the primitive cell, in our DFT code (190 atoms): 12 s on 32 vCPUs (AMD EPYC)."]}